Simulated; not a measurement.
{"capacitor": "A film of tetragonal (P4mm) BaTiO₃ (001), 17 cation planes thick, ending in BaO, at the polar bulk's lattice, between Pd(001) electrodes", "model": "It's a periodic stack at 0 K, which starts as one domain with abrupt, coherent interfaces, though the search may move their outermost anions. One slab of the electrode joins the film's top to the next image's bottom, which shorts the capacitor. The cell's area is 15.7 Å², each plane has 1 of the film's cations, and the electrodes are strained onto it. All but three planes at each face of the film move sideways as one, so in its middle the octahedra can't tilt, nor the film polarise in its plane. Each electrode is centred on the fourfold axis of a simple perovskite's cell, and the stack is held to whatever symmetry it has.", "method": "Plane-wave PAW DFT in VASP 6.6.1 at 520 eV, with 6 irreducible k-points, Gaussian smearing of 0.15 eV and no spin. For each face the learned potential PET-MAD proposed structures, from the registries that keep a simple perovskite's fourfold axis, at one orientation of the electrode. Where it found several low ones, they were ranked by three DFT steps each, in a film of 9 cation planes whose middle was held as in the bulk. The whole stack's atoms and its third cell vector were then relaxed in r²SCAN+rVV10, with PET-MAD proposing the steps. Every other method is a single point on that structure. A barrier is the distance from the Fermi level to the film's band edge, extrapolated to its outermost cations along the straight line of the electrostatic potential at its middle's atoms, whose slope is the field. In a polar (001) fluorite that line is fitted with a tail from each face, which falls to 31% a plane, so its field is the one that the middle would have without the faces' distortions. r²SCAN+rVV10's edges are those of a crystal that repeats the film's middle, on a Γ-centred mesh and without spin–orbit coupling. Each other method's edges are those, moved by its difference from r²SCAN+rVV10 in the bulk. r²SCAN+rVV10, PBEsol, LDA and RPBE, whose gaps are too small, are each self-consistent in the whole stack, as is TASK, whose gap is wider. The values with HSE06's edges keep r²SCAN+rVV10's potential and Fermi level in the stack. The polarisation is the Berry phase of the crystal that repeats the middle, and the displacement field adds the electrons' response to the film's field, by PBEsol's optical permittivity. A layer's offset is null where it lacks a fifth or more of the bulk's anions. A contact is a pair within 1.2 times the sum of its covalent radii, and isn't a bond where anions lie between two metals.", "known_errors": "These ideal interfaces miss our marks against measured ones, which are rough, oxidised and full of defects. Our 52 barriers with HSE06's edges are a mean of 0.6 eV (28%) off, counting three that we couldn't calculate as wholly wrong, and their changes between electrodes 0.47 eV (94%), with 71% of signs right. In GaN the Fermi level always came out too near the valence band, by up to 1.2 eV. In our own tests, HSE06 in the whole stack differed from its edges alone by a mean of 0.15 eV, and by up to 0.7 (25%). An electrode twice as thick moved two stacks' barriers by up to 0.07 eV (3%), and Quantum ESPRESSO matched VASP's PBEsol barriers to a mean of 0.01 eV (under 1%). The barriers' changes on switching also miss our mark. Eight are a mean of 0.7 eV (130%) from measured ones, which is worse than guessing no change. SrRuO₃'s screening length on BaTiO₃ is 2.1 and 3.4 times two measured ones. An electrode twice as thick moved two stacks' changes by 0.05 eV (14 and 10%). Faces of nearly the same energy can have very different barriers, and the search can miss a lower one. Between HfO₂, Hf₀.₅Zr₀.₅O₂ and ZrO₂ on one electrode, beyond the usual shift between those films, 30% of the barriers differed by over 0.25 eV (14% of their mean), and the worst by 2.5 eV, which can reverse the change on switching. So such a difference may come from the face that was found, and not from the film or electrode.", "numerical_checks": "The relaxation took 7 DFT points, and left a largest force of 0.027 eV/Å. A single point with spin ended with moments of up to 0.44 µB, on Pd, and an energy 0.067 eV a cell lower. A finer k-mesh moves PBEsol's barriers by up to 0.017 eV (1.0% of its gap), and the voltage across the film from -0.256 to -0.263 V (by 3%). Spin moves r²SCAN+rVV10's barriers by up to 0.023 eV (1.0% of its gap), and the voltage across the film from -0.302 to -0.330 V (by 9%).", "the_film's_bulk": {"lattice": "stress-free", "atoms_in_its_cell": 5, "that_cell's_r²SCAN+rVV10_edges_A": [3.965, 3.965, 4.061], "angles_deg": [90.0, 90.0, 90.0], "gaps_eV": {"r²SCAN+rVV10": 2.23, "PBEsol": 1.83, "LDA": 1.78, "RPBE": 1.91, "TASK": 2.62, "HSE06": 3.33}, "the_polar_phase's_r²SCAN+rVV10_polarisation_across_the_film_uC_per_cm2": 34.4, "its_PBEsol_optical_permittivity": 5.65}, "the_electrodes": {"crystal": "fcc Pd", "face": "Pd(001)", "r²SCAN+rVV10_bulk_a_b_c_A": [3.899, 3.899, 3.899], "principal_strains_to_fit_the_film_percent": [1.7, 1.7], "atomic_planes": 5, "atoms_in_its_first_plane": {"Pd": 2}}, "on_switching": {"about": "The downward state is the upward one inverted. Each electrode keeps one registry in both polarities, but its bonding can change. The effective screening length is ε₀ times the barrier's change over the displacement field's, and is negative where that bonding outweighs the imperfect screening.", "either_electrode": {"electron_barrier_with_the_polarisation_pointing_away_less_towards_it_eV": {"r²SCAN+rVV10": 0.3, "PBEsol": 0.26, "LDA": 0.28, "RPBE": 0.26, "TASK": 0.38, "the_methods_agree_in_sign": "yes", "PBEsol_on_a_finer_k-mesh": 0.26, "r²SCAN+rVV10_with_spin": 0.33}, "r²SCAN+rVV10_effective_screening_length_A": 0.043}}, "polarised_upwards": {"outcome": "It stays polar, with 92% of the bulk's polarisation across its middle.", "between_the_outermost_cation_planes_A": 32.29, "barriers_at_the_bottom_and_top_eV": {"HSE06's edges on r²SCAN+rVV10's line-up": {"for_electrons": [1.63, 1.33], "for_holes": [1.69, 2.0]}, "r²SCAN+rVV10": {"for_electrons": [1.24, 0.94], "for_holes": [0.98, 1.28]}, "PBEsol": {"for_electrons": [1.04, 0.79], "for_holes": [0.78, 1.03]}, "LDA": {"for_electrons": [1.0, 0.72], "for_holes": [0.77, 1.05]}, "RPBE": {"for_electrons": [1.1, 0.84], "for_holes": [0.8, 1.07]}, "TASK": {"for_electrons": [1.47, 1.08], "for_holes": [1.15, 1.54]}, "PBEsol_on_a_finer_k-mesh": {"for_electrons": [1.03, 0.77], "for_holes": [0.79, 1.05]}, "r²SCAN+rVV10_with_spin": {"for_electrons": [1.25, 0.92], "for_holes": [0.97, 1.3]}}, "upward_field_in_the_film_MV_per_cm": {"r²SCAN+rVV10": -0.9, "PBEsol": -0.8, "LDA": -0.9, "RPBE": -0.8, "TASK": -1.2}, "r²SCAN+rVV10_in_the_middle": {"upward_polarisation_of_its_structure_at_no_field_uC_per_cm2": 31.5, "upward_displacement_field_uC_per_cm2": 31.0, "strain_across_the_film_percent": -0.2}, "r²SCAN+rVV10_cation_planes_from_the_bottom": {"height_A": [0.0, 1.94, 3.94, 6.01, 7.97, 10.06, 12.02, 14.12, 16.08, 18.17, 20.13, 22.22, 24.18, 26.28, 28.24, 30.36, 32.29], "cations'_offset_above_their_layer's_anions_A": [0.25, 0.09, 0.13, 0.12, 0.11, 0.13, 0.11, 0.13, 0.11, 0.13, 0.11, 0.13, 0.11, 0.13, 0.11, 0.13, 0.11], "that_offset_in_the_bulk_A": [0.13, 0.14, 0.13, 0.14, 0.13, 0.14, 0.13, 0.14, 0.13, 0.14, 0.13, 0.14, 0.13, 0.14, 0.13, 0.14, 0.13], "states_at_the_Fermi_level_per_eV_and_cation": [0.018, 0.018, 0.00049, 0.0012, 1.4e-05, 8.3e-05, 9.4e-07, 6.5e-06, 7e-08, 3.6e-06, 8.1e-08, 4.2e-05, 2.7e-06, 0.00058, 0.00011, 0.011, 0.012], "cations'_mean_Bader_charge_e": [1.49, 2.28, 1.56, 2.29, 1.56, 2.29, 1.56, 2.29, 1.56, 2.29, 1.56, 2.29, 1.56, 2.29, 1.56, 2.27, 1.51]}, "r²SCAN+rVV10_interfaces": {"bottom": {"outermost_cations_to_the_electrode's_first_plane_A": 2.6, "that_plane's_buckling_A": 0.46, "outermost_non-metals'_heights_beyond_those_cations_A": {"O": [0.25]}, "contacts_from_the_film_to_the_electrode": [{"pair": "O–Pd", "per_nm2": 6.4, "shortest_and_mean_A": [2.12, 2.12]}, {"pair": "Ba–Pd", "per_nm2": 31.8, "shortest_and_mean_A": [2.83, 3.51]}], "Bader_charge_of_the_electrode's_nearer_half_e_per_nm2": 0.13, "outermost_non-metals'_mean_Bader_charges_e": {"O": -1.22}, "search": "PET-MAD relaxed 4 structures, and DFT tried 2. In J/m² over the chosen one, as the mean of both polarities, they had 0.00, 0.37 in r²SCAN+rVV10, roughly, and 0.00, 0.16 on PET-MAD."}, "top": {"outermost_cations_to_the_electrode's_first_plane_A": 2.89, "that_plane's_buckling_A": 0.15, "outermost_non-metals'_heights_beyond_those_cations_A": {"O": [-0.11]}, "contacts_from_the_film_to_the_electrode": [{"pair": "Ba–Pd", "per_nm2": 31.8, "shortest_and_mean_A": [2.97, 3.78]}], "Bader_charge_of_the_electrode's_nearer_half_e_per_nm2": -1.29, "outermost_non-metals'_mean_Bader_charges_e": {"O": -1.24}, "search": "PET-MAD relaxed 4 structures, and DFT tried 2. In J/m² over the chosen one, as the mean of both polarities, they had 0.00, 0.37 in r²SCAN+rVV10, roughly, and 0.00, 0.16 on PET-MAD."}}, "r²SCAN+rVV10_structure": {"formula": "Ba9O25Ti8Pd10", "cell_A": [[3.965, 0.0, 0.0], [0.0, 3.965, 0.0], [0.0, 0.0, 45.406]], "atoms_x_y_z_A": "Pd 1.98 0.00 -4.56; Pd 3.97 1.98 -4.56; Pd 3.97 0.00 -2.83; Pd 1.98 1.98 -2.37; O 1.98 1.98 -0.25; Ba 3.97 3.97 0.00; O 1.98 3.97 1.85; O 3.97 1.98 1.85; Ti 1.98 1.98 1.94; O 1.98 1.98 3.80; Ba 3.97 3.97 3.94; O 1.98 0.00 5.88; O 0.00 1.98 5.88; Ti 1.98 1.98 6.01; O 1.98 1.98 7.86; Ba 3.97 0.00 7.97; O 1.98 0.00 9.94; O 0.00 1.98 9.94; Ti 1.98 1.98 10.06; O 1.98 1.98 11.91; Ba 0.00 0.00 12.02; O 1.98 0.00 13.99; O 0.00 1.98 13.99; Ti 1.98 1.98 14.12; O 1.98 1.98 15.97; Ba 0.00 3.97 16.08; O 1.98 0.00 18.04; O 0.00 1.98 18.04; Ti 1.98 1.98 18.17; O 1.98 1.98 20.02; Ba 0.00 0.00 20.13; O 1.98 0.00 22.09; O 0.00 1.98 22.09; Ti 1.98 1.98 22.22; O 1.98 1.98 24.07; Ba 0.00 0.00 24.18; O 1.98 0.00 26.15; O 0.00 1.98 26.15; Ti 1.98 1.98 26.28; O 1.98 1.98 28.12; Ba 0.00 0.00 28.24; O 1.98 0.00 30.24; O 3.97 1.98 30.24; Ti 1.98 1.98 30.36; O 1.98 1.98 32.18; Ba 0.00 3.97 32.29; Pd 1.98 1.98 35.11; Pd 0.00 0.00 35.26; Pd 1.98 0.00 37.08; Pd 0.00 1.98 37.08; Pd 1.98 1.98 38.95; Pd 3.97 0.00 38.97"}}, "run_times": ["r²SCAN+rVV10 relaxation of the film's bulk crystal in VASP (5 atoms): 494 s on 32 vCPUs (AMD EPYC).", "r²SCAN+rVV10, PBEsol, LDA, RPBE, TASK band edges of the film's bulk crystal in VASP (5 atoms): 51 s on 32 vCPUs (AMD EPYC).", "HSE06 band edges of the film's bulk crystal in VASP (5 atoms): 881 s on 32 vCPUs (AMD EPYC).", "r²SCAN+rVV10 Berry phases and PBEsol optical permittivity of the film's bulk crystal in VASP (5 atoms): 1,003 s on 32 vCPUs (AMD EPYC).", "r²SCAN+rVV10 relaxation of an electrode's bulk crystal in VASP (4 atoms): 240 s on 16 vCPUs (AMD EPYC).", "search for an interface's structure with the learned potential PET-MAD, 2 runs (27 atoms): 26 to 27 s each on 8 vCPUs (AMD EPYC).", "first relaxation of a capacitor with the learned potential PET-MAD, 3 runs (32 to 52 atoms): 11 to 15 s each on 8 vCPUs (Intel Xeon).", "r²SCAN+rVV10 relaxation of a capacitor in VASP, with steps from PET-MAD, 3 runs (32 to 52 atoms): 321 to 1,676 s each on 32 vCPUs (AMD EPYC, Intel Xeon).", "r²SCAN+rVV10 single point of a capacitor in VASP, with Bader charges by critic2 (52 atoms): 418 s on 32 vCPUs (AMD EPYC).", "PBEsol, LDA, RPBE single points of a capacitor in VASP (52 atoms): 363 s on 32 vCPUs (AMD EPYC).", "PBEsol single point of a capacitor in VASP (52 atoms): 275 s on 32 vCPUs (AMD EPYC).", "r²SCAN+rVV10 single point of a capacitor with spin in VASP (52 atoms): 1,020 s on 32 vCPUs (Intel Xeon).", "TASK single point of a capacitor in VASP (52 atoms): 459 s on 32 vCPUs (AMD EPYC).", "r²SCAN+rVV10 band edges and Berry phase of a crystal that repeats the film's middle in VASP (5 atoms): 176 s on 32 vCPUs (AMD EPYC)."]}